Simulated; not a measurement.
{"formula": "BaTi2O5", "space_group": "Pnma", "property": "point defect", "of": {"defect": "F on O's site", "site": ["O", "4c", 0.0996, 0.25, 0.9246]}, "method": {"name": "r²SCAN supercell at one k-point, searched from several starting structures in PBEsol, relaxed in VASP, given its energies by single points in our DFT code, corrected for its size, and set against HSE06's band edges", "program": "VASP 6.6.1 for the supercells' structures, with our DFT code for their energies, our DFT code for the band edges and the permittivity, and pydefect 0.10.1 for the correction", "known_error": "Twenty donors' levels were 0.15 eV from measured ones on average, but the seven deeper than 0.1 eV were 0.4 off and the worst 1.4; formation energies were 0.5 eV off for Schottky and Frenkel pairs, nearly all in halides, and a like calculation of neutral oxygen vacancies was 0.8 eV off. All those tests but the oxygen vacancies' had VASP's energies for the supercells, and not our DFT code's. The cells weren't relaxed again in our DFT code, which would usually change the energies only slightly. A capture's relaxation and emission peak are more sensitive to that."}, "notes": ["Only the nearest neighbours are listed, so longer bonds may be left out. In such a compound of Ti, HSE06's gap may be too wide as well as too narrow, and the levels' depths err with it. The edges' error also passes into the formation energies of charged states, and of those with a shallow or localised carrier.", "The remaining notes are on the crystal's structure and ground state.", "In a wide-gap oxide of Ti, V, Nb, Ta, Mo or W, the gap in r²SCAN is typically 0 to 15% below the measured edge of absorption, by our tests."], "caution": "Some of these results are doubtful; see the notes after them.", "values": {"host_band_gap_eV": 4.54, "stable_charges": [1, 0], "further_charges_may_be_stable": true, "transition_levels": [{"charges": "+1/0", "above_valence_band_eV": 3.85, "below_conduction_band_eV": 0.69, "kind": "electron localised at the defect"}], "formation_energy_with_fermi_level_at_valence_band_top_eV": {"+1": -3.47, "0": 0.38}, "formation_energy_with_fermi_level_in_mid_gap_eV": -1.2, "growth_for_these_energies": {"favours_the_defect": "most", "chemical_potentials_from_elements_at_0_K_eV": {"F": -4.76, "O": -3.88}, "in_equilibrium_with": ["solid BaTiO₃ from the Materials Project", "solid BaF₂ from the Materials Project", "solid Ba₄Ti₁₂O₂₇ from the Materials Project"]}, "unpaired_electrons": {"+1": 0, "0": 1}, "capture_of_a_carrier": {"charge_before": 0, "captures": "hole", "zero_phonon_line_eV": 3.85, "relaxation_energy_eV": 0.83, "mean_phonon_energy_meV": 85, "huang_rhys_factor": 9.7, "classical_barrier_to_nonradiative_capture_eV": 2.77, "emission_peak_if_radiative_eV": 3.02, "emission_width_at_300_K_eV": 0.65}}, "structure": {"cell": {"a": 10.304, "b": 3.919, "c": 10.913}, "sites": [["Ba", "4c", 0.05, 0.25, 0.177], ["Ti", "4c", 0.1468, 0.25, 0.5923], ["Ti", "4c", 0.2662, 0.25, 0.8974], ["O", "4c", 0.0996, 0.25, 0.9246], ["O", "4c", 0.1992, 0.25, 0.417], ["O", "4c", 0.2654, 0.25, 0.7201], ["O", "4c", 0.3258, 0.25, 0.0694], ["O", "4c", 0.4893, 0.25, 0.8508]], "relaxed_in": "r²SCAN", "starting_structure": "a calculated one from the Materials Project"}, "ground_state": {"method": "r²SCAN", "program": "our DFT code", "energy_above_hull_meV_per_atom": 1, "magnetic_order": "none"}, "notes_on_the_results": {"notes": ["Charges from +1 to −1 were calculated, in a supercell of 96 atoms whose images lie 10.3 Å apart. There, at one mean-value k-point, away from Γ, VASP relaxed nine defect structures with PBEsol, and then, with r²SCAN, the best at each charge that the defect held. A relaxation stops, often at its first step in the second functional, once it is predicted to gain under 4 meV more in the first or 8 meV in the second, and that gain is counted. One that runs out of steps may have up to 50 meV left. The size correction (after Kumagai and Oba) uses a static permittivity of 15 to 25 by axis. Of three sites it is on the one that is lowest at a charge of +1, by 0.63 and 0.70 eV in PBEsol. Its other charges were started only there, and on another site its levels may differ. Of the five sites that O has, only three were calculated.", "Aligned by the mean electrostatic potential, HSE06's valence-band top lies 0.69 eV below r²SCAN's, and its conduction-band bottom 0.57 eV above r²SCAN's, whose gap is 3.28 eV with the supercell's settings. Unless it is said below, a deep level stays put while those edges move, so its depth changes by that edge's shift.", "The formation energies and levels are from single points in our DFT code with r²SCAN, at the same k-point, on the structures that VASP relaxed: the perfect cell's and the defect's at charges of +1 and 0, and also as the trapped electron distorts it. The elements' energies are our DFT code's too, as the chemical potentials are. The structures, the spins, the orbitals that decide which states count and the relaxation that follows a capture are VASP's. So are r²SCAN's own gap and band edges above, and the energy by which the perfect crystal traps a carrier, which therefore compares only roughly with the energies here.", "At the level (+1/0) the electron is localised on a single Ti (one with 1 F and 5 O neighbours). Its energy is taken from the orbital that it fills, in the distorted cell with that orbital empty, since r²SCAN would spread it out, and moves with the conduction-band bottom from r²SCAN to HSE06. It isn't known whether the defect can turn negative, since no starting structure put a second electron into the first one's distortion.", "At a charge of +1, it has 1 Ti at 2.05 Å and 3 Ba at 2.77 to 2.82 Å, where O had 1 Ti at 1.74 Å and 3 Ba at 2.73 to 2.80 Å. At a charge of 0 the defect has the localised electron. 70% of its orbital is on one Ti. The Ti's 5 bonds to O, of 1.90 to 1.96 Å, lengthen by between 0.05 and 0.11 Å, and its bond to F, of 2.05 Å, hardly changes.", "These energies put the crystal 1 meV per atom above its competing phases of other formulas, which is within the functional's error, so it is taken as level with them, which narrows the chemical potentials' range or fixes them.", "At a charge of 0 the defect can capture a hole from the valence-band top, which frees 3.85 eV. The atoms then move, by 1.6 amu^½ Å in mass-weighted distance, and give 0.83 eV to phonons, so the emission peaks at 3.02 eV. Of that relaxation, 0.29 eV is the correction for the cell's size, mostly for the ions' polarisation beyond it. The motion and its forces are only those within the cell. By the forces that set off that motion, the phonons' mean energy is 85 meV, and so the Huang–Rhys factor is 9.7. That makes the band 0.62 eV wide at half its height in the cold, and 0.65 eV at 300 K. The two states' parabolas cross 2.8 eV up, which is the classical barrier to capture without light. Any error in HSE06's gap passes into these energies. Stiff modes rule the phonons' mean energy, so the Huang–Rhys factor is a lower bound. The hole is taken from its band's edge, though by this method it first traps itself in this crystal, by 0.64 eV, which would lower the zero-phonon line by as much. In our tests in GaN, this method's emission peaks were 0.15 to 0.9 eV too low.", "At a charge of −1 the extra electrons spread widely from each of the search's usual starting structures that settled in PBEsol, whose conduction band lies too low. So three distorted starting structures were relaxed again at a k-point where that band lies 0.25 eV higher. None gave a settled structure with those electrons localised in the gap. A DX centre isn't ruled out.", "By this method an electron also traps itself in the perfect crystal, by perhaps 0.26 eV, so no more than the rest of its depth binds it to the defect.", "F₂ and O₂ are taken as no richer than at 1000 K and 1 bar, and all else is at 0 K. With the Fermi level less than 3.47 eV above the valence-band top its energy is below zero, so it would form until it had pushed the Fermi level back."]}, "run_times": {"this_property": ["Our DFT code, r²SCAN single point, 5 runs: from 22 s (32 atoms, 24 k-points) to 4.6 min (96 atoms, 1 k-point, spin-polarised) on 4 vCPUs, summing to 8.3 min.", "Our DFT code, HSE06 single point with band energies (32 atoms, 12 k-points, bands at 1 k-point): 1.8 min on 16 vCPUs (AMD EPYC).", "Our DFT code, r²SCAN single point with band energies (32 atoms, 48 k-points, bands at 4 k-points): 11 s on 16 vCPUs (AMD EPYC).", "Our DFT code, r²SCAN single point with band energies (32 atoms, 48 k-points, bands at 13 k-points): 2.0 min on 4 vCPUs (Intel Xeon).", "Our DFT code, r²SCAN DFPT Γ-point phonons, permittivity and Born charges with their ground state (32 atoms, 24 k-points, further k-points of its own for the field's response): 1.7 min on 16 vCPUs (AMD EPYC).", "pydefect, finite-size charge corrections, 12 runs: 2 to 3 s each on 4 vCPUs (AMD EPYC), summing to 29 s.", "Its runs, timed or not, include those on the perfect crystal, and any on an element, but not those behind its hull of competing phases."]}}